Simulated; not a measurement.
{"formula": "Li2HgZnF6", "space_group": "R3", "property": "refractive index and optical absorption", "method": {"name": "r²SCAN by independent particles, moved to HSE06's gap, without excitons, local fields, phonons or spin–orbit coupling", "program": "dft", "known_error": "In our tests on 54 crystals with direct gaps over 1.2 eV, it missed the refractive index measured below the gap by 3% on average, while Abbe numbers were about a quarter too high, and absorption near the edge was often only half the measured."}, "notes": ["If p, d or f levels of Hg form a band edge, spin–orbit coupling mixes them, which can brighten a weak or forbidden transition, though not one that parity forbids, and can shrink the spread between polarisations.", "The onsets rest on HSE06's gap, which is too narrow in such halides, and leave out excitons, which lower a real edge and so take back part of that error. In our tests on five, that gap lay from 1.5 eV under the measured edge of absorption to 0.3 above it.", "The remaining notes are on the crystal's structure and ground state.", "The gap of a halide in r²SCAN is typically 25 to 35% too narrow, by our tests.", "With spin–orbit coupling a gap in r²SCAN is usually too narrow, so it needn't be nearer the real one than the gap without."], "caution": "Some of these results are doubtful; see the notes after them.", "structure": {"cell": {"a": 5.257, "c": 13.915}, "sites": [["Li", "3a", 0, 0, 0], ["Li", "3a", 0, 0, 0.4894], ["Hg", "3a", 0, 0, 0.2181], ["Zn", "3a", 0, 0, 0.7015], ["F", "9b", 0.0117, 0.3271, 0.0919], ["F", "9b", 0.0184, 0.6059, 0.2645]], "relaxed_in": "r²SCAN", "starting_structure": "a calculated one from the Alexandria database"}, "values": {"refractive_index_at_long_wavelengths": 1.57, "electronic_permittivity": 2.48, "refractive_index_at_589_nm": 1.59, "refractive_index_at_589_nm_by_polarisation": {"across c": 1.6, "along c": 1.57}, "birefringence_at_long_wavelengths": 0.024, "birefringence_at_589_nm": 0.025, "abbe_number": 50, "onset_of_direct_absorption_at_1_per_μm_eV": 5.18, "onset_above_band_gap_eV": 0.57, "onset_of_direct_absorption_at_10_per_μm_eV": 5.85, "direct_absorption_at_589_nm_per_μm": 0, "efficiency_of_an_ideal_solar_cell_0.5_μm_thick_by_direct_absorption_percent": 0.0}, "ground_state": {"method": "r²SCAN", "program": "dft", "energy_above_hull_meV_per_atom": 30, "magnetic_order": "none"}, "notes_on_the_results": {"notes": ["Every transition is moved up by 1.53 eV, which makes the least direct gap 4.61 eV, as in HSE06. That is also its band gap.", "The transition across r²SCAN's least direct gap, at Γ, is weak: its Kane energy 2|p|²/m is 0.06 eV, as a mean over polarisations (0.08 across c and 0.00 along c). That is summed over the 2 transitions within about 0.03 eV of the lowest. The first transition at that point whose mean Kane energy is 1 eV or more lies 0.96 eV higher.", "Direct absorption that is under 1 per μm, but can still matter in a thick piece, begins at the least direct gap of 4.61 eV.", "Some polarisation reaches 1 per μm at 5.15 eV, and at 5.34 eV all of them do, a spread of 0.20 eV. By axis, it is first reached at 5.15 eV across c and 5.34 eV along c.", "Up to 12 eV, the mean ε₂, smoothed by 0.1 eV, has peaks of 1.4 at 6.6 eV, 1.4 at 7.7 eV, 1.3 at 9.8 eV and 1.1 at 10.8 eV.", "Spin–orbit coupling, which is left out, narrows the least direct gap by 0.13 eV, and may move the onsets by as much."]}, "run_times": {"this_property": ["HSE06 single point with band energies (10 atoms, 4×4×4 k-mesh, bands at 1 k-point): 17 s on 16 vCPUs (Intel Xeon).", "r²SCAN single point with independent-particle optics (10 atoms, 162 k-points, 81-point k-mesh for the optics, 67 bands, k·p interpolation between the k-points): 31 s on 4 vCPUs (Intel Xeon).", "r²SCAN single point with independent-particle optics (10 atoms, 162 k-points, 1 k-point for the optics, 16 empty bands): 18 s on 4 vCPUs (Intel Xeon).", "Together these used 7.8 vCPU-minutes."]}}